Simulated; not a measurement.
{"title": "On amorphous HfF₄, SiBr₄ hands one Br to one Hf atom, and leaves with one of the surface's halogen atoms", "sort": "barrier of a ligand exchange", "process": "A model of a step in thermal atomic layer etching. Materials and reagents are varied systematically, so this pair needn't be a known or workable etch.", "equation": "F* + SiBr₄ → Br* + SiFBr₃", "notation": "A star marks what is bound to the surface. Each gas is the one written molecule, though some would condense or form dimers, as those of Al and Ga do strongly.", "surface": "amorphous HfF₄. The reacting atom is one of the top Hf atoms, chosen for its low coordination. It starts with 6 F as neighbours, of which 2 F are terminal. Only paths that hand the ligand to that atom were searched.", "series": [{"series": "On fluorides and fluorinated surfaces, SiBr₄ hands one Br to a metal atom, and leaves with one of the surface's halogen atoms", "what_changes": "the surface", "here": "amorphous HfF₄"}, {"series": "On surfaces of HfF₄, SiBr₄ hands one Br to a metal atom, and leaves with one of the surface's halogen atoms", "what_changes": "the face or the site", "here": "amorphous HfF₄"}, {"series": "On amorphous HfF₄, a reagent hands one Br to one Hf atom, and leaves with one of the surface's halogen atoms", "what_changes": "the reagent", "here": "SiBr₄"}, {"series": "On amorphous HfF₄, SiL₄ hands one L to one Hf atom, and leaves with one of the surface's halogen atoms", "what_changes": "the ligand L", "here": "Br"}], "method": {"slab": "The slab is the lowest of 16 melts that were quenched within about 25 ps by the learned potential PET-MAD with D3(BJ). Both its sides were relaxed in r²SCAN+rVV10 before its lowest atoms were held. For this record DFT relaxed all but the 41 held atoms of the slab's 105 (Hf₂₁F₈₄), in a periodic cell of 11.80 by 11.80 Å at 90° (1.39 nm²) that is 27.5 Å high.", "dft": "Plane-wave PAW DFT, with a cutoff of 570 eV (around which the plane waves fade out), the Γ point alone, Gaussian smearing of 0.02 eV and a dipole correction. Each gas is one molecule in a box, at the same cutoff. Structures were converged on r²SCAN+rVV10's own forces, to 0.03 eV/Å unless a doubt says otherwise, by our optimiser, in which a learned potential only chooses the next point. Each energy is then a single point with a search for lower electronic states, magnetic ones included. The values in HSE06-D3(BJ), rev-vdW-DF2, RPBE and ωB97M-V are such single points on r²SCAN+rVV10's structures, and not those methods' own minima or saddles. RPBE has no dispersion term, so can put a state that dispersion binds, as it does a large adsorbed molecule, far too high.", "search": "Paths were searched with the potential PET-MAD (PET-MAD-S 1.6, learned from r²SCAN without spin), with D3(BJ) added. From 56 choices of reacting atoms it relaxed 224 poses with the bonds half made, tried to climb from 34 of them to saddles, and drove the bonds from 20 other starts, and found 46 paths, repeats included. The choices were of these sorts: Si goes to a terminal F of the same Hf atom; Si goes to a bridging F of the same Hf atom; Si goes to a bridging F that isn't bonded to that Hf atom; Si goes to a terminal F that isn't bonded to that Hf atom. 3 of the lowest paths were then tried in DFT. The record gives one that runs downhill from the gas if there is one, and otherwise the lowest, preferring those without side reactions. Each saddle has a negative curvature in DFT, and was followed down on both sides. A lower path, or another reaction altogether, may exist. Any barrier between the gas and the path's start wasn't searched for in DFT. Where a path's products lie above its saddle, it was ranked mostly by their energy in the potential. The potential also searched for deeper bound states, from about 30 starts in which the ligand had already passed. By the potential, none was deep enough for its rise to the products to exceed the path's largest.", "zero_point_terms": "They are harmonic, from the vibrations of 12 atoms at and around the reacting bonds, with all the others held.", "warnings": "The optimiser's points go through the program's interface for dynamics, which can warn of a trajectory's energy whenever the search jumps to an unrelated structure. A real change of electronic state at a given structure shows against its single point, and is then listed as a doubt."}, "known_errors": ["This sort missed our check against the temperatures at which chlorosilanes begin to exchange Cl for F on fluoride powders, which tests only an order. Over 14 cases, the path's highest point over the free reagent in r²SCAN+rVV10 put 16 of 22 like pairs (73%) in the measured order, where the mark was 75% and chance gives 50%. No other reagent or sort of surface was tested. Si(CH₃)₄, which doesn't react, lay above SiCl₄ on 5 of the 5 fluorides that have both values, where the mark was 5 of 6. No single step's measured barrier was found.", "A search with twice the effort and another seed led DFT to a highest saddle or a product over 0.1 eV lower in 8 of 28 repeated cases (by up to 1.19 eV), and to another sort of outcome in 3. On bare oxides alone, it found a lower one in 4 of 7. A finer k-mesh changed 14 cases' energies by 0.003 eV on average (0.4% of their mean size), and by at most 0.01.", "Molecules and crystals passed our check of the changes between like cases, against measured or tabulated enthalpies, which include the vibrations that these energies lack. r²SCAN+rVV10's mean errors, with their shares of the enthalpies' mean size, were 0.17 eV (5%) for 19 sublimations of halides, 0.10 eV (9%) for 13 gaseous dimers and adducts, 0.31 eV (33%) for 9 gas reactions that each exchange two to four F for Cl (half of it from InF₃ alone) and 0.33 eV (35%) for 4 reactions that form gaseous acetylacetonates. In the first two groups its values mostly lie above the enthalpies. On r²SCAN+rVV10's structures the four shares were 4, 8, 50 and 52% in HSE06-D3(BJ); 11, 10, 39 and 46% in rev-vdW-DF2; 43, 42, 41 and 53% in RPBE; 4, 5, 35 and 24% in ωB97M-V.", "Energies are electronic ones, extrapolated to no smearing, with no zero-point, thermal or entropy terms and no spin–orbit coupling. They hold for this slab and coverage, and the slab's size wasn't varied for this case."], "doubts": ["An amorphous surface has many unlike sites, and this is one site of one small model."], "reacting_bonds": {"site_and_mechanism": "Si goes to a terminal F of the same Hf atom", "bonds_to_form": ["Br109–Hf101", "Si106–F58"], "bonds_to_break": ["Si106–Br109"], "bonds_free_to_break_or_stay": ["F58–Hf101"]}, "outcome": "One saddle was found on the path.", "values": [{"quantity": "barrier", "definition": "The energy of the saddle less that of the adsorbed complex. The path itself starts 0.17 eV above the latter, and no barrier between those two was calculated.", "eV": {"r²SCAN+rVV10": 0.79, "HSE06-D3(BJ)": 0.73, "rev-vdW-DF2": 0.68, "RPBE": 0.5, "ωB97M-V": 0.82}, "agreement": "The slab's 4 methods with dispersion span 0.14 eV, or 18% of r²SCAN+rVV10's value.", "zero_point_term_to_add_eV": {"r²SCAN+rVV10": -0.01}}, {"quantity": "saddle's energy from the gas", "definition": "The energy of the saddle less that of the reactants apart. It's negative where the saddle lies below the gas's level.", "eV": {"r²SCAN+rVV10": 0.11, "HSE06-D3(BJ)": 0.07, "rev-vdW-DF2": 0.27, "RPBE": 1.22, "ωB97M-V": 0.15}, "agreement": "The slab's 4 methods with dispersion agree on the sign, and span 0.20 eV, or 182% of r²SCAN+rVV10's value. RPBE, without dispersion, has the same sign as r²SCAN+rVV10.", "zero_point_term_to_add_eV": {"r²SCAN+rVV10": 0.02}}, {"quantity": "reverse barrier", "definition": "The energy of the saddle less that of the path's end.", "eV": {"r²SCAN+rVV10": 0.95, "HSE06-D3(BJ)": 0.89, "rev-vdW-DF2": 0.74, "RPBE": 0.54, "ωB97M-V": 1.02}, "agreement": "The slab's 4 methods with dispersion span 0.28 eV, or 29% of r²SCAN+rVV10's value.", "zero_point_term_to_add_eV": {"r²SCAN+rVV10": -0.01}}, {"quantity": "largest rise", "definition": "Each method's own largest rise from one state to a later one, between the reactants and the products, among the states that it calculated. In r²SCAN+rVV10 it's from the adsorbed complex to the saddle.", "eV": {"r²SCAN+rVV10": 0.79, "HSE06-D3(BJ)": 0.73, "rev-vdW-DF2": 0.68, "RPBE": 1.22, "ωB97M-V": 0.82}, "agreement": "The slab's 4 methods with dispersion span 0.14 eV, or 18% of r²SCAN+rVV10's value.", "zero_point_term_to_add_eV": {"r²SCAN+rVV10": -0.01}}, {"quantity": "adsorption energy", "definition": "The energy of the adsorbed complex less that of the reactants apart. It's negative where the gas binds, before it reacts. Only places near the reacting sites were searched.", "eV": {"r²SCAN+rVV10": -0.68, "HSE06-D3(BJ)": -0.66, "rev-vdW-DF2": -0.41, "RPBE": 0.72, "ωB97M-V": -0.67}, "agreement": "The slab's 4 methods with dispersion agree on the sign, and span 0.27 eV, or 40% of r²SCAN+rVV10's value. RPBE, without dispersion, has the opposite sign to r²SCAN+rVV10.", "zero_point_term_to_add_eV": {"r²SCAN+rVV10": 0.02}}, {"quantity": "reaction energy", "definition": "The energy of the products apart less that of the reactants apart. It's negative where the step releases energy. The surface after was relaxed from this path's end, and may not be in its lowest form.", "eV": {"r²SCAN+rVV10": -0.38, "HSE06-D3(BJ)": -0.34, "rev-vdW-DF2": -0.26, "RPBE": -0.08, "ωB97M-V": -0.37}, "agreement": "The slab's 4 methods with dispersion agree on the sign, and span 0.12 eV, or 32% of r²SCAN+rVV10's value. RPBE, without dispersion, has the same sign as r²SCAN+rVV10.", "zero_point_term_to_add_eV": {"r²SCAN+rVV10": 0.02}}, {"quantity": "reaction energy before anything leaves", "definition": "The energy of the path's end less that of the reactants apart.", "eV": {"r²SCAN+rVV10": -0.84, "HSE06-D3(BJ)": -0.81, "rev-vdW-DF2": -0.47, "RPBE": 0.68, "ωB97M-V": -0.87}, "agreement": "The slab's 4 methods with dispersion agree on the sign, and span 0.40 eV, or 48% of r²SCAN+rVV10's value. RPBE, without dispersion, has the opposite sign to r²SCAN+rVV10.", "zero_point_term_to_add_eV": {"r²SCAN+rVV10": 0.03}}, {"quantity": "desorption energy of what leaves", "definition": "The energy of the products apart less that of the path's end. It includes the surface's relaxation afterwards, and no barrier to it was searched for.", "eV": {"r²SCAN+rVV10": 0.46, "HSE06-D3(BJ)": 0.47, "rev-vdW-DF2": 0.22, "RPBE": -0.75, "ωB97M-V": 0.5}, "agreement": "The slab's 4 methods with dispersion agree on the sign, and span 0.28 eV, or 61% of r²SCAN+rVV10's value. RPBE, without dispersion, has the opposite sign to r²SCAN+rVV10.", "zero_point_term_to_add_eV": {"r²SCAN+rVV10": -0.02}}], "rate_constants": {"about": "log₁₀ of rates in s⁻¹ over one saddle at one site, by harmonic transition-state theory. Each takes its method's energies, and r²SCAN+rVV10's quantum vibrations of the atoms that the zero-point terms cover, with those under 50 cm⁻¹ raised to that. The spread is that of the methods with dispersion. It isn't the whole error, since tunnelling, other paths, anharmonic motion and the other atoms' entropy are left out. None is given where a barrier is too low for the theory, or from a molecule that the method binds by under 3kT. They haven't been checked against measurements, and aren't rates of growth or etching.", "tables": [{"of": "From the gas over the saddle. It's for a free site and an ideal gas at 1 Torr, and holds while adsorbed molecules mostly desorb again. None is given where they would mostly fill the site.", "rates": [{"celsius": 150, "log10_per_second": {"r²SCAN+rVV10": -2.8, "HSE06-D3(BJ)": -2.4, "rev-vdW-DF2": -4.7, "RPBE": -16.0, "ωB97M-V": -3.3}, "spread_in_decades": 2.3}, {"celsius": 250, "log10_per_second": {"r²SCAN+rVV10": -2.3, "HSE06-D3(BJ)": -2.0, "rev-vdW-DF2": -3.9, "RPBE": -13.1, "ωB97M-V": -2.8}, "spread_in_decades": 1.9}, {"celsius": 350, "log10_per_second": {"r²SCAN+rVV10": -2.0, "HSE06-D3(BJ)": -1.8, "rev-vdW-DF2": -3.4, "RPBE": -11.0, "ωB97M-V": -2.4}, "spread_in_decades": 1.6}]}, {"of": "From the adsorbed complex over the saddle. The molecule can desorb instead, so this doesn't rank gases by how readily they react.", "rates": [{"celsius": 150, "log10_per_second": {"r²SCAN+rVV10": 2.5, "HSE06-D3(BJ)": 3.2, "rev-vdW-DF2": 3.8, "RPBE": null, "ωB97M-V": 2.1}, "spread_in_decades": 1.7}, {"celsius": 250, "log10_per_second": {"r²SCAN+rVV10": 4.3, "HSE06-D3(BJ)": 4.8, "rev-vdW-DF2": 5.3, "RPBE": null, "ωB97M-V": 4.0}, "spread_in_decades": 1.3}, {"celsius": 350, "log10_per_second": {"r²SCAN+rVV10": 5.5, "HSE06-D3(BJ)": 6.0, "rev-vdW-DF2": 6.4, "RPBE": null, "ωB97M-V": 5.2}, "spread_in_decades": 1.2}]}, {"of": "Backwards from the path's end over the saddle. The molecule can desorb instead, so this doesn't rank gases by how readily they react.", "rates": [{"celsius": 150, "log10_per_second": {"r²SCAN+rVV10": 0.7, "HSE06-D3(BJ)": 1.4, "rev-vdW-DF2": 3.2, "RPBE": null, "ωB97M-V": -0.1}, "spread_in_decades": 3.3}, {"celsius": 250, "log10_per_second": {"r²SCAN+rVV10": 2.9, "HSE06-D3(BJ)": 3.4, "rev-vdW-DF2": 4.8, "RPBE": null, "ωB97M-V": 2.2}, "spread_in_decades": 2.6}, {"celsius": 350, "log10_per_second": {"r²SCAN+rVV10": 4.3, "HSE06-D3(BJ)": 4.8, "rev-vdW-DF2": 6.0, "RPBE": null, "ωB97M-V": 3.7}, "spread_in_decades": 2.3}]}]}, "states": {"about": "All of these are r²SCAN+rVV10's, unless a key names another method. An atom's number is its place in the cell, and a bonded neighbour is any atom within about 1.3 times the sum of the covalent radii, which at a saddle can be a mere contact. Energies count from the surface before the step, with any arriving gas far away. An imaginary wavenumber is from DFT's curvature along a direction that the optimiser's model gave, so its size is a lower limit. A slab's gap and edges are those of the whole thin slab at its k-points, surface states and underside included, so they aren't the material's own. Where a molecule has no bound empty level, its LUMO is a state of its box. The dipole is the whole cell's, and is positive where its positive end is on top.", "in_order": [{"state": "the surface before the step", "is": "a minimum", "lengths_Å": {"F58–Hf101": 1.88}, "bonded_neighbours_Å": {"F58": "Hf101 1.88", "Hf101": "F58 1.88, F29 1.88, F81 2.06, F43 2.08, F40 2.08, F64 2.14"}, "bader_charges_e": {"F58": -0.68, "Hf101": 2.89}, "gap_eV": {"r²SCAN+rVV10": 6.51, "HSE06-D3(BJ)": 8.09}, "band_edges_from_the_vacuum_eV": {"r²SCAN+rVV10": {"highest_filled": -10.42, "lowest_empty": -3.9}, "HSE06-D3(BJ)": {"highest_filled": -11.54, "lowest_empty": -3.45}}, "dipole_e_Å": 0.31}, {"state": "the arriving gas", "is": "a molecule of SiBr₄", "lengths_Å": {"Si106–Br109": 2.19}, "bonded_neighbours_Å": {"Si106": "Br109 2.19, Br108 2.19, Br107 2.19, Br110 2.19", "Br109": "Si106 2.19"}, "bader_charges_e": {"Si106": 2.72, "Br109": -0.68}, "homo_lumo_gap_eV": {"r²SCAN+rVV10": 5.37, "HSE06-D3(BJ)": 6.11}}, {"state": "the adsorbed complex", "is": "a minimum off the path, the lowest that was found with the gas whole, which may lie at another site", "energy_eV": -0.68, "lengths_Å": {"Si106–Br109": 2.25, "Br109–Hf101": 2.92, "Br107–Hf90": 3.58}, "bonded_neighbours_Å": {"Hf90": "F44 1.88, F40 2.06, F42 2.06, F45 2.08, F79 2.12, F4 2.14, F32 2.17", "Hf101": "F29 1.89, F58 1.91, F43 2.06, F81 2.09, F64 2.12, F40 2.18, Br109 2.92", "Si106": "Br110 2.17, Br108 2.18, Br107 2.21, Br109 2.25", "Br107": "Si106 2.21", "Br109": "Si106 2.25, Hf101 2.92"}, "bader_charges_e": {"Hf90": 2.9, "Hf101": 2.86, "Si106": 2.71, "Br107": -0.65, "Br109": -0.61, "sum over the atoms from the gas": 0.15}, "gap_eV": {"r²SCAN+rVV10": 5.02, "HSE06-D3(BJ)": 5.95}, "dipole_e_Å": 0.9}, {"state": "the path's start", "is": "a minimum", "energy_eV": -0.51, "lengths_Å": {"Br109–Hf101": 2.94, "Si106–F58": 3.18, "Si106–Br109": 2.28, "F58–Hf101": 1.89}}, {"state": "the saddle", "is": "a saddle", "energy_eV": 0.11, "lengths_Å": {"Br109–Hf101": 2.63, "Si106–F58": 1.81, "Si106–Br109": 2.64, "F58–Hf101": 2.11}, "angles_deg": {"Si106–Br109–Hf101": 84, "F58–Hf101–Br109": 69, "Br109–Si106–F58": 73, "Hf101–F58–Si106": 128}, "imaginary_wavenumber_per_cm": 57, "bonded_neighbours_Å": {"F58": "Si106 1.81, Hf101 2.11", "Hf101": "F29 1.87, F43 2.05, F81 2.09, F58 2.11, F40 2.12, F64 2.13, Br109 2.63", "Si106": "F58 1.81, Br108 2.18, Br107 2.22, Br110 2.24, Br109 2.64", "Br109": "Hf101 2.63, Si106 2.64"}, "bader_charges_e": {"F58": -0.85, "Hf101": 2.83, "Si106": 2.72, "Br109": -0.54}, "gap_eV": {"r²SCAN+rVV10": 3.75, "HSE06-D3(BJ)": 4.62}, "dipole_e_Å": 0.31, "other_bonds_since_the_reactants": "F31–Hf95 parted"}, {"state": "the path's end", "is": "a minimum", "energy_eV": -0.84, "lengths_Å": {"Br109–Hf101": 2.54, "Si106–F58": 1.64, "Si106–Br109": 4.07, "F58–Hf101": 2.31}, "bonded_neighbours_Å": {"F58": "Si106 1.64, Hf101 2.31", "Hf101": "F29 1.88, F43 2.06, F81 2.09, F64 2.10, F40 2.17, F58 2.31, Br109 2.54", "Si106": "F58 1.64, Br108 2.16, Br110 2.17, Br107 2.17", "Br109": "Hf101 2.54"}, "bader_charges_e": {"F58": -0.88, "Hf101": 2.81, "Si106": 2.91, "Br109": -0.59}, "gap_eV": {"r²SCAN+rVV10": 4.45, "HSE06-D3(BJ)": 5.48}, "dipole_e_Å": 0.85}, {"state": "the surface after the step", "is": "a minimum", "lengths_Å": {"Br109–Hf101": 2.46}, "bonded_neighbours_Å": {"Hf101": "F29 1.88, F81 2.06, F43 2.07, F40 2.08, F64 2.13, Br109 2.46", "Br109": "Hf101 2.46"}, "bader_charges_e": {"Hf101": 2.77, "Br109": -0.56}, "gap_eV": {"r²SCAN+rVV10": 4.59, "HSE06-D3(BJ)": 5.62}, "band_edges_from_the_vacuum_eV": {"r²SCAN+rVV10": {"highest_filled": -8.46, "lowest_empty": -3.87}, "HSE06-D3(BJ)": {"highest_filled": -9.02, "lowest_empty": -3.4}}, "dipole_e_Å": 0.34}, {"state": "the leaving gas", "is": "a molecule of SiBr₃F", "lengths_Å": {"Si106–F58": 1.58}, "bonded_neighbours_Å": {"F58": "Si106 1.58", "Si106": "F58 1.58, Br110 2.18, Br107 2.18, Br108 2.18"}, "bader_charges_e": {"F58": -0.86, "Si106": 2.94}, "homo_lumo_gap_eV": {"r²SCAN+rVV10": 5.86, "HSE06-D3(BJ)": 6.57}}]}, "structures": {"about": "Positions in Å of the reacting groups and the atoms that hold them, with the vacuum along +z. The minima and saddles are r²SCAN+rVV10's. The slab is periodic in its plane, so two bonded atoms may be printed a cell apart.", "the path's start": "F29 11.57 6.36 16.30; F40 10.26 8.65 15.69; F43 10.86 7.37 13.70; F58 8.54 6.93 16.60; F64 8.41 6.81 13.88; F81 10.46 4.92 14.14; Hf101 9.94 6.57 15.38; Si106 8.34 4.47 18.61; Br107 9.53 5.99 19.64; Br108 6.33 5.15 18.18; Br109 9.42 3.98 16.67; Br110 8.36 2.61 19.75", "the saddle": "F29 11.56 6.34 16.22; F40 10.17 8.60 15.60; F43 10.81 7.29 13.64; F58 8.72 7.10 16.96; F64 8.32 6.85 13.96; F81 10.51 4.90 14.13; Hf101 9.93 6.51 15.33; Si106 8.30 6.14 18.43; Br107 9.52 7.58 19.59; Br108 6.16 6.55 18.29; Br109 8.81 4.43 16.48; Br110 8.47 4.36 19.78", "the path's end": "F29 11.28 6.29 16.50; F40 10.20 8.58 15.59; F43 10.95 7.20 13.74; F58 8.46 7.48 16.85; F64 8.48 7.09 13.84; F81 10.61 4.88 14.18; Hf101 9.84 6.46 15.31; Si106 8.28 7.94 18.42; Br107 8.68 10.08 18.45; Br108 6.28 7.38 18.99; Br109 8.34 4.58 16.11; Br110 9.79 6.84 19.51"}, "run_times": ["search for a molecule's low forms with the learned potential OrbMol-v2, 2 runs (5 atoms): 10 to 11 s each on 8 vCPUs (AMD EPYC, Intel Xeon).", "search for the step's paths with the learned potential PET-MAD and D3(BJ) (110 atoms): 6,882 s on 16 vCPUs (AMD EPYC).", "r²SCAN+rVV10 relaxation, with the learned potential PET-MAD choosing the steps, 10 runs (105 to 110 atoms): 44 to 291 s each on 16 vCPUs (AMD EPYC, Intel Xeon, Intel Xeon Platinum 8488C).", "r²SCAN+rVV10 single point, with a search for lower electronic states, 13 runs (105 to 110 atoms): 84 to 511 s each on 16 vCPUs (AMD EPYC, AMD EPYC 9755, Intel Xeon, Intel Xeon 6975P-C).", "r²SCAN+rVV10 relaxation of a molecule in the DFT code, with the learned potential PET-MAD choosing the steps, 3 runs (5 atoms): 20 to 49 s each on 8 vCPUs (AMD EPYC, Intel Xeon).", "r²SCAN+rVV10 single point of a molecule in the DFT code, with a search for lower electronic states, 5 runs (5 atoms): 25 to 64 s each on 8 vCPUs (AMD EPYC, Intel Xeon).", "r²SCAN+rVV10 search for saddles and their ends in the DFT code, with the learned potential PET-MAD choosing the steps (110 atoms): 887 s on 16 vCPUs (Intel Xeon).", "rev-vdW-DF2 single point of a molecule in the DFT code, with a search for lower electronic states, 4 runs (5 atoms): 20 to 42 s each on 8 vCPUs (AMD EPYC, Intel Xeon).", "RPBE single point of a molecule in the DFT code, with a search for lower electronic states, 4 runs (5 atoms): 10 to 22 s each on 8 vCPUs (AMD EPYC, Intel Xeon).", "HSE06-D3(BJ) single point of a molecule in the DFT code, with a search for lower electronic states, 2 runs (5 atoms): 27 s each on 8 vCPUs (Intel Xeon).", "ωB97M-V single point of a molecule in the DFT code, with a search for lower electronic states, 2 runs (5 atoms): 99 to 106 s each on 8 vCPUs (Intel Xeon).", "rev-vdW-DF2 single point, with a search for lower electronic states, 3 runs (105 atoms): 50 to 88 s each on 16 vCPUs (AMD EPYC, Intel Xeon).", "RPBE single point, with a search for lower electronic states, 3 runs (105 atoms): 32 to 134 s each on 16 vCPUs (AMD EPYC, Intel Xeon).", "HSE06-D3(BJ) single point, with a search for lower electronic states, 2 runs (105 atoms): 20 to 21 s each on one H200.", "ωB97M-V single point, with a search for lower electronic states, 2 runs (105 atoms): 39 to 47 s each on one H200.", "rev-vdW-DF2 single points on 4 structures in the DFT code, with a search for lower electronic states (110 atoms): 217 s on 16 vCPUs (AMD EPYC).", "RPBE single points on 4 structures in the DFT code, with a search for lower electronic states (110 atoms): 174 s on 16 vCPUs (AMD EPYC).", "HSE06-D3(BJ) single points on 4 structures in the DFT code, with a search for lower electronic states (110 atoms): 75 s on one H100.", "ωB97M-V single points on 4 structures in the DFT code, with a search for lower electronic states (110 atoms): 191 s on one H100.", "r²SCAN+rVV10 force constants by finite differences in the DFT code, 5 runs (105 to 110 atoms): 404 to 1,714 s each on 16 vCPUs (AMD EPYC, Intel Xeon Platinum 8488C).", "r²SCAN+rVV10 force constants by finite differences in the DFT code, 2 runs (5 atoms): 205 to 298 s each on 8 vCPUs (Intel Xeon).", "search for bound states with the learned potential PET-MAD and D3(BJ) (110 atoms): 305 s on 16 vCPUs (Intel Xeon).", "search for low forms with the learned potential PET-MAD and D3(BJ) (105 atoms): 1,839 s on 16 vCPUs (AMD EPYC).", "HSE06-D3(BJ) single point, with a search for lower electronic states (105 atoms): 928 s on 16 vCPUs (Intel Xeon).", "ωB97M-V single point, with a search for lower electronic states (105 atoms): 2,321 s on 16 vCPUs (AMD EPYC).", "r²SCAN+rVV10 relaxation of a molecule in the DFT code, with the learned potential OrbMol-v2 choosing the steps, 2 runs (5 atoms): 16 to 17 s each on 16 vCPUs (AMD EPYC).", "HSE06-D3(BJ) single point of a molecule in the DFT code, with a search for lower electronic states, 2 runs (5 atoms): 11 s each on one H200.", "ωB97M-V single point of a molecule in the DFT code, with a search for lower electronic states (5 atoms): 17 s on one H100.", "ωB97M-V single point of a molecule in the DFT code, with a search for lower electronic states (5 atoms): 17 s on one H200."]}